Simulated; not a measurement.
{"formula": "IrZn15", "space_group": "P-6m2", "property": "orbital make-up of the electronic states", "method": {"name": "r²SCAN, with Löwdin's projections of the states", "program": "our DFT code", "known_error": "In our tests on 61 crystals, our DFT code and VASP agreed within 0.05 eV on a centre and 1 point on a share nine times in ten, but another choice of orbitals often changes a share by 10 to 60% of itself, and typically moves a centre by 0.1 eV, or by 0.3 for an early metal's d and 0.7 for a metal's p."}, "notes": ["Our DFT code projects the states on free atoms' orbitals, made orthogonal by Löwdin's method, and our own script averages over energy, so counts and shares are approximate.", "A shell's centre is the mean energy of the middle 80% of its filled states, over all its element's atoms, and its marks are the means around their 10% and 90% points. Its count includes its share of the bonds, so a formally empty shell has one too.", "In our tests against measurement (in arXiv:1505.05245 and arXiv:2007.11150), r²SCAN put the d states of Zn and Cd 1.6 to 3.2 eV too high.", "Energies are from the Fermi level, and states are counted down to −12 eV, or −17 for Zn 3d. A shell may have gaps between its marks, so its centre is a mean and needn't be a level. Weight in a distant band can pull a mark far out, and the centre too.", "Densities of states are of both spins, and are converged to about 5%, except beside narrow peaks and in dips. Those at the Fermi level are averaged over about 0.1 eV, so beside a steep edge they take in its tail.", "These states are calculated without spin–orbit coupling, which would split Ir 5d."], "caution": "Some of these results are doubtful; see the notes after them.", "structure": {"cell": {"a": 5.46, "c": 8.62}, "sites": [["Ir", "1a", 0, 0, 0], ["Zn", "1b", 0, 0, 0.5], ["Zn", "2h", "1/3", "2/3", 0.2584], ["Zn", "3j", 0.4966, 0.5034, 0], ["Zn", "3k", 0.5014, 0.4986, 0.5], ["Zn", "6n", 0.8339, 0.1661, 0.2476]], "relaxed_in": "r²SCAN", "starting_structure": "a calculated one from the Alexandria database"}, "values": {"filled_shells": {"Ir 5d": {"electrons_per_atom": 8.6, "centre_eV": -2.71, "lower_mark_eV": -5.5, "upper_mark_eV": -0.9}, "Zn 3d": {"electrons_per_atom": 10.0, "centre_eV": -7.97, "lower_mark_eV": -8.7, "upper_mark_eV": -7.3}}, "states_at_the_fermi_level_per_eV_per_atom": 0.21, "mean_states_per_eV_per_atom_in_ranges_from_the_fermi_level": {"−1.5 to 0 eV": 0.31, "−0.3 to 0 eV": 0.25, "0 to 0.3 eV": 0.19, "0 to 1.5 eV": 0.2}, "shares_at_the_fermi_level_percent": {"Ir 5d": 12, "Zn 3d": 3, "the rest": 86}, "states_at_the_fermi_level_per_eV_per_atom_of_its_element": {"Ir 5d": 0.39, "Zn 3d": 0.006}}, "ground_state": {"method": "r²SCAN", "program": "our DFT code", "energy_above_hull_meV_per_atom": 28, "magnetic_order": "none"}, "notes_on_the_results": {"notes": ["Within 1.5 eV of the Fermi level the density of states, per eV and atom and averaged over about 0.1 eV, is highest (0.38) at −1.30 eV. It stays above half of that from −1.63 to +0.13 eV, which reaches beyond those 1.5 eV. Within 1.5 eV of the Fermi level it is lowest (0.18) at +0.20 eV.", "The rest of the states lies in shells that aren't named, such as most elements' outer s, or in no orbital, as between the atoms. At the Fermi level it is so large that the named shells are a poor description. Most metals' empty p shells aren't projected on, so their neighbours' counts and shares take in part of that weight."]}, "run_times": {"this_property": ["Our DFT code, r²SCAN single point with density of states (16 atoms, 256 k-points, 1,568-point k-mesh for the density of states): 35 s on 16 vCPUs (AMD EPYC)."]}}